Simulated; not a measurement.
{"formula": "La2RuZn3", "space_group": "R-3m", "property": "relaxed structure and formation energy", "method": {"name": "r²SCAN", "program": "dft", "known_error": "On alloys and other crystals with few anions or none in our tests, it missed measured formation enthalpies by 0.05 eV per atom and volumes by 1.5% on average. Its competing phases and elements may have used any of our builds. Put on one zero, their energies agreed within 0.13 meV per atom in nine of ten, but about one magnetic run in fifty ended in another state."}, "notes": ["A learned potential took the relaxation's first steps, and DFT finished it. No distortion of lower symmetry was looked for, except any that an order of spins or orbitals brings, so the crystal may be unstable against one.", "The hull is built from a list of measured and predicted phases of these elements, in the same method. Most of those were relaxed by a learned potential and then loosely by DFT, which in a few left the potential's cell as it was.", "In our tests the cohesive energies of 22 transition metals missed by 0.4 eV per atom on average, and a compound carries its elements' errors in proportion.", "The states at the Fermi level are averaged over about 0.1 eV.", "The formation energy is relative to double hcp La, hcp Ru and hcp Zn.", "Our list of phases has no other structure of this formula, so none was compared."], "structure": {"cell": {"a": 5.417, "c": 14.03}, "sites": [["La", "6c", 0, 0, 0.3696], ["Ru", "3a", 0, 0, 0], ["Zn", "9d", 0.5, 0, 0.5]], "relaxed_in": "r²SCAN", "before_relaxation": {"source": "a calculated one from the Alexandria database", "space_group": "R-3m", "cell": {"a": 5.47, "c": 14.044}, "sites": [["La", "6c", 0, 0, 0.3698], ["Ru", "3a", 0, 0, 0], ["Zn", "9d", 0.5, 0, 0.5]]}}, "values": {"formation_energy_eV_per_atom": -0.297, "energy_above_hull_meV_per_atom": 95, "cohesive_energy_eV_per_atom": 3.39, "band_gap_eV": 0.0, "states_at_fermi_level_per_eV_per_atom": 0.78, "unenhanced_sommerfeld_coefficient_mJ_per_K2_per_mol_of_atoms": 1.85, "density_g_per_cm3": 8.04, "volume_Å3_per_atom": 19.8, "magnetic_order": "none", "dimensions_of_bonding": 3, "is_polar": false, "nearest_neighbours_Å": {"Zn–Zn": 2.71, "Ru–Zn": 2.81, "La–Ru": 3.17}, "neighbours": {"La": "3 Ru at 3.17 Å, 9 Zn (3 at 3.25 and 6 at 3.27 Å) and 4 La (3 at 3.29 and 1 at 3.66 Å)", "Ru": "6 Zn at 2.81 Å and 6 La at 3.17 Å [icosahedron]", "Zn": "4 Zn at 2.71 Å, 2 Ru at 2.81 Å and 6 La (2 at 3.25 and 4 at 3.27 Å) [icosahedron]"}, "lowest_mixture_of_other_formulas": [{"formula": "La2RuZn4", "space_group": "P4/nmm", "share_of_atoms": 0.729, "formation_energy_eV_per_atom": -0.391, "structure_is_by_analogy": true}, {"formula": "La5Ru3Zn2", "space_group": "I2_13", "share_of_atoms": 0.208, "formation_energy_eV_per_atom": -0.392, "structure_is_by_analogy": true}, {"formula": "LaZn2", "space_group": "Imma", "share_of_atoms": 0.062, "formation_energy_eV_per_atom": -0.4, "structure_is_from": "the Materials Project"}], "energy_above_that_mixture_meV_per_atom": 95}, "notes_on_the_results": {"notes": ["No lower state came from starting with parallel or opposed spins."]}, "run_times": {"relaxation_and_ground_state": ["The learned potential PET-MAD, first guess at the structure, which DFT may not use (6 atoms): 10 s on 4 vCPUs (Intel Xeon).", "r²SCAN single point, 13 runs: from 7 s (6 atoms, 108 k-points, spin-polarised) to 27 s (12 atoms, 200 k-points, spin-polarised, light settings) on 4 vCPUs (Intel Xeon), summing to 2.9 min.", "r²SCAN single point, 2 runs (12 atoms, spin-polarised, light settings): 6 s (200 k-points) and 10 s (160 k-points) on 16 vCPUs.", "r²SCAN relaxation (6 atoms, 7×7×7 k-mesh, 6 steps): 12 s on 4 vCPUs (Intel Xeon).", "r²SCAN relaxation (6 atoms, 9×9×9 k-mesh, 4 steps): 10 s on 16 vCPUs (Intel Xeon).", "r²SCAN single point with band energies (6 atoms, 432 k-points, bands at 189 k-points): 14 s on 4 vCPUs (Intel Xeon).", "Together these used 21 vCPU-minutes."]}}